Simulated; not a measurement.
{"formula": "CsOsWO6", "space_group": "Imma", "property": "a calculation that gave no result", "of": {"calculation": "magnetocrystalline anisotropy", "settings": {"functional": "r2SCAN", "self-consistent": false}}, "method": {"name": "magnetocrystalline anisotropy, for the crystal as relaxed in r²SCAN", "program": "dft"}, "notes": ["The remaining notes are on the crystal's structure and ground state.", "With spin–orbit coupling a gap in r²SCAN is usually too narrow, so it needn't be nearer the real one than the gap without.", "The magnetic orders were compared without spin–orbit coupling, which is strong on Os, and can change which is lowest.", "r²SCAN can choose the wrong magnetic order, or give one to a crystal that really has none."], "caution": "The crystal's structure or ground state is in some doubt; see the notes after the results.", "structure": {"cell": {"a": 7.207, "b": 7.292, "c": 10.299}, "sites": [["Cs", "4e", 0, 0.25, 0.6208], ["Os", "4c", 0.25, 0.25, 0.25], ["W", "4a", 0, 0, 0], ["O", "4e", 0, 0.25, 0.3093], ["O", "4e", 0, 0.25, 0.938], ["O", "16j", 0.1875, 0.0639, 0.1211]], "relaxed_in": "r²SCAN", "starting_structure": "a calculated one from the Alexandria database"}, "ground_state": {"method": "r²SCAN", "program": "dft", "energy_above_hull_meV_per_atom": 0, "magnetic_order": "antiferromagnetic"}, "notes_on_the_results": {"notes": ["The anisotropy is not settled, since the spins' response to spin–orbit coupling could not be solved in second variation. Self-consistent runs, which don't need that response, weren't made.", "The remaining notes are on the crystal's structure and ground state.", "Without a U, the gap in r²SCAN of a compound with moments on an open d shell can be several times too narrow."]}, "run_times": {"this_calculation": ["r²SCAN single point with force-theorem magnetic anisotropy, stopped by an error (18 atoms, 4×4×4 k-mesh, spin-polarised): 44 s on 16 vCPUs (Intel Xeon).", "r²SCAN single point (18 atoms, 4×4×4 k-mesh, spin-polarised): 13 s on 16 vCPUs (AMD EPYC).", "pymatgen, Ewald sums of magnetic dipoles: 1 s on 4 vCPUs (AMD EPYC).", "Together these used 15 vCPU-minutes."]}}